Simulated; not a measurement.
{"formula": "NaYbMo2O8", "space_group": "I-4", "property": "magnetic ground state among collinear orders", "method": {"name": "r²SCAN", "program": "dft", "known_error": "On compounds of Ce, Yb and the actinides in our tests, it told rightly whether a magnet has a net moment or is an antiferromagnet in 29 of 41, and gave moments to 30 of 43 that have no magnetic order. Its competing phases and elements may have used any of our builds. Put on one zero, their energies agreed within 0.13 meV per atom in nine of ten, but about one magnetic run in fifty ended in another state."}, "notes": ["The moments are spins alone, and a site's is that within a sphere whose radius is about 0.4 of its atom's shortest bond.", "The values with spin–orbit coupling rest on a further run, with no atom moved and the spins started along c. All the others leave it out.", "r²SCAN binds trivalent Yb too weakly, by about 0.6 eV for each Yb atom beyond its usual error, and divalent YbCl₂ by 0.4, in our tests against measurement. It also puts Yb's filled 4f levels too high, which narrows the gap of a compound of divalent Yb or closes it.", "Beside the open 4f shell of trivalent Ce, Eu or Yb, the gap in r²SCAN usually opens at the 4f levels, and was 4 to 8 times too narrow in our tests on five oxides."], "caution": "Some of these results are doubtful; see the notes after them.", "structure": {"cell": {"a": 5.146, "c": 11.139}, "sites": [["Na", "2a", 0, 0, 0], ["Yb", "2c", 0, 0.5, 0.25], ["Mo", "2b", 0, 0, 0.5], ["Mo", "2d", 0, 0.5, 0.75], ["O", "8g", 0.1481, 0.2442, 0.41], ["O", "8g", 0.1654, 0.7458, 0.8321]], "relaxed_in": "r²SCAN", "starting_structure": "a guess, made by putting other elements into another crystal's structure, and relaxing or resizing it with learned potentials"}, "values": {"magnetic_order": "ferromagnetic", "kind_of_order_is_decided_in_this_method": false, "net_moment_μB_per_formula_unit": 1.0, "magnetisation_T": 0.079, "site_moments_μB": {"Yb": 0.94}, "with_spin_orbit": {"sizes_of_spin_moments_μB": {"Yb": 0.86}, "net_spin_moment_μB_per_formula_unit": 0.92}, "without_it_on_the_same_k_points": {"sizes_of_spin_moments_μB": {"Yb": 0.94}, "net_spin_moment_μB_per_formula_unit": 1.0}, "list_of_orders": [{"order": "parallel spins", "energy_meV_per_magnetic_atom": 0}, {"order": "spins opposed in none of the Yb–Yb pairs at 5.15 Å and all at 6.65 Å", "energy_meV_per_magnetic_atom": 0.1}, {"order": "spins opposed in half of the Yb–Yb pairs at 5.15 Å and half at 6.65 Å", "energy_meV_per_magnetic_atom": 0.1}, {"order": "spins opposed in all of the Yb–Yb pairs at 5.15 Å and half at 6.65 Å", "energy_meV_per_magnetic_atom": 0.2}]}, "ground_state": {"method": "r²SCAN", "program": "dft", "energy_above_hull_meV_per_atom": 0}, "notes_on_the_results": {"notes": ["By their coarse meshes of k-points, the list's energies can be several meV off.", "The lowest orders that were compared lie within 1 meV per magnetic atom of each other, so in this method the crystal would order only below about 10 K, if at all, unless other pairs of spins couple more strongly.", "The magnetic order is undecided, since the lowest states are too close to rank with confidence. One of them has opposed spins and no net moment, and the values are for another.", "This is the lowest state found from five collinear starts. The list's distances and energies, per Yb, are from rougher runs with fewer k-points, on the structure relaxed from parallel spins. With the full k-points, and relaxed only where that promised a gain, the best other state lies 0.1 meV per Yb higher. The list leaves out the state without moments, which lies at +719."]}}